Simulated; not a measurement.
{"formula": "UO2F2", "space_group": "R-3m", "property": "refractive index and optical absorption", "method": {"name": "r²SCAN with spin–orbit coupling, by independent particles, with the shift that would give HSE06's gap without the coupling, and without excitons, local fields or phonons", "program": "dft", "known_error": "In our tests it missed 15 measured gaps of compounds of Tl, Pb or Bi by 0.4 eV on average, mostly too low, and eight refractive indices were 4% too high."}, "notes": ["Each transition is smeared by 0.1 eV, which limits how well an onset is placed.", "The onsets share the error of HSE06's gap.", "The remaining notes are on the crystal's structure and ground state.", "Where empty 5f levels set the gap, that in r²SCAN+rVV10 can be far narrower than a hybrid functional's, and we haven't tested it against measurement.", "With spin–orbit coupling a gap in r²SCAN+rVV10 is usually too narrow, so it needn't be nearer the real one than the gap without."], "caution": "Some of these results are doubtful; see the notes after them.", "structure": {"cell": {"a": 4.208, "c": 14.994}, "sites": [["U", "3a", 0, 0, 0], ["O", "6c", 0, 0, 0.1166], ["F", "6c", 0, 0, 0.3361]], "relaxed_in": "r²SCAN+rVV10", "starting_structure": "a calculated one from the Materials Project"}, "values": {"refractive_index_at_long_wavelengths": 1.68, "electronic_permittivity": 2.82, "refractive_index_at_589_nm": 1.7, "refractive_index_at_589_nm_by_polarisation": {"across c": 1.59, "along c": 1.89}, "birefringence_at_long_wavelengths": 0.299, "birefringence_at_589_nm": 0.306, "abbe_number": 58, "onset_of_direct_absorption_at_1_per_μm_eV": 4.83, "onset_above_band_gap_eV": 0.39, "onset_of_direct_absorption_at_10_per_μm_eV": 6.83, "direct_absorption_at_589_nm_per_μm": 0, "efficiency_of_an_ideal_solar_cell_0.5_μm_thick_by_direct_absorption_percent": 0.0}, "ground_state": {"method": "r²SCAN+rVV10", "program": "dft", "energy_above_hull_meV_per_atom": 0, "magnetic_order": "none"}, "notes_on_the_results": {"notes": ["Every transition is moved up by 2.27 eV, which without the coupling would make the least direct gap 5.00 eV, as in HSE06. The coupling narrows r²SCAN's least direct gap by 0.56 eV, to 2.17 eV, which the shift makes 4.43 eV. The band gap is taken as 4.43 eV too, since the change in r²SCAN's would leave the one in HSE06 at 4.45 eV, above that direct gap.", "Direct absorption that is under 1 per μm, but can still matter in a thick piece, begins at the least direct gap of 4.43 eV.", "Some polarisation reaches 1 per μm at 4.73 eV, but from 5.28 to 5.65 eV none does, and only at 6.16 eV do they all. By axis, it is first reached at 4.73 eV across c and 6.16 eV along c. In between, the strongest absorption falls back to 0.16 per μm, at 5.46 eV.", "Up to 11 eV, the mean ε₂, smoothed, has peaks of 0.14 at 5.1 eV, 1.2 at 7.6 eV and 4.3 at 9.4 eV.", "Without the coupling, by the same functional and shift, absorption would reach 1 per μm at 5.44 eV, which is 0.44 eV above its band gap of 5.00 eV; the index at 589 nm would be 1.70; the Abbe number would be 59.5; a film's efficiency would be 0.0%.", "Local fields would lower the index and the absorption most for light polarised perpendicular to its layers. In our tests on four layered semiconductors, that index less the one within the layers was 0.2 to 0.6 too high, so a large birefringence may be half the real one, and a small one many times too small or of the wrong sign. With an empty 5f shell, the real absorption can begin far under HSE06's gap. UO₃'s begins about 1 eV under it (Wei et al., Chem. Sci. 16, 6744, 2025), and uranyl salts absorb from 2.5 eV (Skrodzki et al., Sci. Rep. 8, 11629, 2018), though our HSE06 gives UO₂F₂ a gap of 5.0 eV. The shift exceeds the unshifted direct gap with the coupling, so the strength of the absorption near the edge is uncertain. r²SCAN misplaces the f levels of uranium, so the transitions from or to them are unreliable.", "A weaker band lies below the main absorption, and the onset at 1 per μm may be either's.", "A uranyl group also absorbs light from about 2.5 eV (Skrodzki et al., 2018, Sci. Rep. 8, 11629), by an excitation within the group, which a band gap leaves out.", "The remaining notes are on the crystal's structure and ground state.", "Learned potentials relaxed some other structures of this formula and put them higher, and DFT didn't calculate them, so one may still be lower."]}, "run_times": {"this_property": ["r²SCAN single point, 2 runs (5 atoms): 4 s (196 k-points) and 7 s (675 k-points) on 4 vCPUs (AMD EPYC).", "r²SCAN single point with band energies, 2 runs (5 atoms, 196 k-points): 4 s (bands at 11 k-points) and 7 s (bands at 91 k-points) on 4 vCPUs (AMD EPYC).", "HSE06 single point with band energies (5 atoms, 196 k-points, bands at 3 k-points): 23 s on 16 vCPUs (AMD EPYC).", "r²SCAN+SOC single point with band energies (5 atoms, 196 k-points, with a search for the band edges over many further k-points): 10 s on 16 vCPUs (AMD EPYC).", "r²SCAN+SOC single point with independent-particle optics (5 atoms, 196 k-points, 42,336-point k-mesh for the optics, 58 empty bands): 8.1 min on 32 vCPUs (AMD EPYC).", "r²SCAN single point with independent-particle optics (5 atoms, 196 k-points, 42,336-point k-mesh for the optics, 29 empty bands): 1.7 min on 16 vCPUs (AMD EPYC).", "r²SCAN single point with independent-particle optics (5 atoms, 245 k-points, 29 empty bands): 50 s on 4 vCPUs (AMD EPYC).", "Together these used 5.0 vCPU-hours."]}}